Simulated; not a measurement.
{"formula": "YPt2Al3", "space_group": "C2/m", "property": "relaxed structure and formation energy", "method": {"name": "r²SCAN", "program": "dft", "known_error": "On alloys and other crystals with few anions or none in our tests, it missed measured formation enthalpies by 0.05 eV per atom and volumes by 1.5% on average. Its competing phases and elements may have used any of our builds. Put on one zero, their energies agreed within 0.13 meV per atom in nine of ten, but about one magnetic run in fifty ended in another state."}, "notes": ["A learned potential took the relaxation's first steps, and DFT finished it. No distortion of lower symmetry was looked for, except any that an order of spins or orbitals brings, so the crystal may be unstable against one.", "The values with spin–orbit coupling rest on a further run, with no atom moved. All the others leave it out.", "The hull is built from a list of measured and predicted phases of these elements, in the same method. Most of those were relaxed by a learned potential and then loosely by DFT, which in a few left the potential's cell as it was.", "In our tests the cohesive energies of 22 transition metals missed by 0.4 eV per atom on average, and a compound carries its elements' errors in proportion.", "The states at the Fermi level are averaged over about 0.1 eV.", "A label such as Y1 counts that element's sites, in the structure's order.", "The formation energy is relative to hcp Y (ferromagnetic in r²SCAN, unlike the real metal; the moments lower that metal by about 40 meV per Y atom), fcc Pt and fcc Al."], "caution": "Some of these results are doubtful; see the notes after them.", "values": {"formation_energy_eV_per_atom": -1.106, "energy_above_hull_meV_per_atom": 34, "cohesive_energy_eV_per_atom": 5.48, "band_gap_eV": 0.0, "states_at_fermi_level_per_eV_per_atom": 0.42, "unenhanced_sommerfeld_coefficient_mJ_per_K2_per_mol_of_atoms": 1.0, "density_g_per_cm3": 8.63, "volume_Å3_per_atom": 17.97, "magnetic_order": "none", "formation_energy_with_spin_orbit_eV_per_atom": -1.097, "band_gap_with_spin_orbit_eV": 0.0, "states_at_fermi_level_with_spin_orbit_per_eV_per_atom": 0.43, "dimensions_of_bonding": 3, "is_polar": false, "nearest_neighbours_Å": {"Pt–Al": 2.43, "Y–Pt": 3.13, "Y–Al": 3.17}, "neighbours": {"Y1": "6 Pt (4 at 3.13 and 2 at 3.15 Å) and 10 Al (4 at 3.20, 2 at 3.38 and 4 at 3.61 Å)", "Y2": "11 Al at 3.17 to 3.68 Å and 6 Pt (2 at 3.20, 2 at 3.22 and 2 at 3.23 Å)", "Pt1": "6 Al (1 at 2.55, 3 at 2.56 and 2 at 2.60 Å) and 3 Y (1 at 3.15 and 2 at 3.22 Å)", "Pt2": "7 Al at 2.43 to 2.61 Å, 1 Pt at 3.00 Å and 2 Y at 3.20 Å", "Pt3": "5 Al at 2.52 to 2.69 Å, 1 Pt at 3.00 Å and 4 Y (2 at 3.13 and 2 at 3.23 Å)", "Al1": "4 Pt (2 at 2.48 and 2 at 2.69 Å), 4 Al at 2.74 Å and 4 Y at 3.46 Å", "Al2": "4 Pt (2 at 2.52 and 2 at 2.61 Å), 5 Al (2 at 2.74, 1 at 2.76 and 2 at 3.13 Å) and 3 Y (1 at 3.17, 1 at 3.38 and 1 at 3.46 Å)", "Al3 and Al5": "4 Pt at 2.43 to 2.61 Å, 5 Al at 2.67 to 3.13 Å and 3 Y at 3.20 to 3.55 Å", "Al4": "4 Pt (2 at 2.56 and 2 at 2.60 Å), 1 Al at 2.67 Å and 5 Y (2 at 3.24, 2 at 3.61 and 1 at 3.68 Å) [2 more Al at 3.22 Å]"}, "lowest_mixture_of_other_formulas": [{"formula": "Y3Pt5Al6", "space_group": "Immm", "share_of_atoms": 0.543, "formation_energy_eV_per_atom": -1.199, "structure_is_from": "our own calculations"}, {"formula": "YPt3Al5", "space_group": "Pnma", "share_of_atoms": 0.314, "formation_energy_eV_per_atom": -1.104, "structure_is_by_analogy": true}, {"formula": "Y4Pt9Al24", "space_group": "P-1", "share_of_atoms": 0.143, "formation_energy_eV_per_atom": -0.993, "structure_is_by_analogy": true}], "energy_above_that_mixture_meV_per_atom": 34}, "measured": ["Measured on YPt2Al3 (YPt2Al3 type, Cmmm): density 8.93 g/cm³ (single crystal, X-ray density, single-crystal XRD)."], "structure": {"cell": {"a": 16.499, "b": 4.113, "c": 9.975, "beta": 107.15}, "sites": [["Y", "2a", 0, 0, 0], ["Y", "4i", 0.1563, 0, 0.7049], ["Pt", "4i", 0.1986, 0, 0.1286], ["Pt", "4i", 0.3606, 0, 0.5475], ["Pt", "4i", 0.4751, 0, 0.2206], ["Al", "2d", 0, 0.5, 0.5], ["Al", "4i", 0.0434, 0, 0.3529], ["Al", "4i", 0.2162, 0, 0.391], ["Al", "4i", 0.3285, 0, 0.0384], ["Al", "4i", 0.3709, 0, 0.7995]], "relaxed_in": "r²SCAN", "before_relaxation": {"source": "a calculated one from the Alexandria database", "space_group": "C2/m", "cell": {"a": 16.595, "b": 4.145, "c": 10.017, "beta": 107.69}, "sites": [["Y", "2a", 0, 0, 0], ["Y", "4i", 0.1567, 0, 0.7054], ["Pt", "4i", 0.1974, 0, 0.1287], ["Pt", "4i", 0.3605, 0, 0.5465], ["Pt", "4i", 0.4732, 0, 0.219], ["Al", "2d", 0, 0.5, 0.5], ["Al", "4i", 0.0421, 0, 0.353], ["Al", "4i", 0.2151, 0, 0.3907], ["Al", "4i", 0.3262, 0, 0.0372], ["Al", "4i", 0.3726, 0, 0.8005]]}}, "notes_on_the_results": {"notes": ["Another structure of this formula, one built by analogy with a form of YNi₂Al₃, in space group P6/mmm, lies 12 meV per atom below the crystal. That structure has a formation energy of −1.118 eV per atom and 17.6 Å³ per atom, and is listed with 18 atoms in its primitive cell. On its own mesh of k-points, that structure's gap is zero in r²SCAN.", "No lower state came from starting with parallel or opposed spins."]}, "run_times": {"relaxation_and_ground_state": ["The learned potential PET-MAD, first guess at the structure, which DFT may not use (18 atoms): 10 s on 4 vCPUs (AMD EPYC).", "r²SCAN single point (18 atoms, 36 k-points, spin-polarised): 24 s on 4 vCPUs (AMD EPYC).", "r²SCAN single point, 14 runs: from 6 s (18 atoms, 120 k-points, light settings) to 50 s (36 atoms, 72 k-points, spin-polarised, light settings) on 16 vCPUs (AMD EPYC), summing to 4.3 min.", "r²SCAN relaxation (18 atoms, 120 k-points, 6 steps): 18 s on 16 vCPUs (AMD EPYC).", "r²SCAN single point with band energies (18 atoms, 144 k-points, bands at 229 k-points): 21 s on 16 vCPUs (AMD EPYC).", "r²SCAN single point with density of states (18 atoms, 60 k-points, 480-point k-mesh for the density of states): 10 s on 16 vCPUs (AMD EPYC).", "r²SCAN+SOC single point with density of states (18 atoms, 60 k-points, 480-point k-mesh for the density of states): 55 s on 16 vCPUs (AMD EPYC).", "Together these used 99 vCPU-minutes."]}}